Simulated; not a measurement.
{"formula": "Tl2PbHgI6", "space_group": "P1", "property": "electric field gradients and quadrupole couplings", "method": {"name": "r²SCAN+rVV10", "program": "dft", "known_error": "These runs use's own PAW data, which differ from the ground state's."}, "notes": ["The gradients are for atoms at rest. Vzz is the tensor's principal value of largest size. A coupling is the size of eQVzz/h, for the isotope's tabulated quadrupole moment Q (Stone, IAEA, INDC(NDS)-0833, 2021). A site's number counts its element's sites in the structure's order.", "Spin–orbit coupling is left out, which can move the gradients at and beside Tl, Pb, Hg and I. In our tests it moved some heavy elements' by next to nothing, and Bi's in Bi₂Se₃ by over half.", "The remaining notes are on the crystal's structure and ground state.", "Without spin–orbit coupling, the gap in r²SCAN+rVV10 of a compound of Pb, Bi or Po can be far wider than the real one, as it is in PbTe and Bi₂Te₃.", "With spin–orbit coupling a gap in r²SCAN+rVV10 is usually too narrow, so it needn't be nearer the real one than the gap without."], "caution": "Some of these results are doubtful; see the notes after them.", "values": {"sites": {"Tl1": {"Vzz_1e21_V_per_m2": 7.02, "asymmetry": 0.31}, "Tl2": {"Vzz_1e21_V_per_m2": 3.98, "asymmetry": 0.98}, "Pb": {"Vzz_1e21_V_per_m2": 17.4, "asymmetry": 0.12}, "Hg": {"Vzz_1e21_V_per_m2": 15.2, "asymmetry": 0.77, "Vzz_axis": "at 74° to its shortest bond (to I)", "isotope": "201Hg", "quadrupole_coupling_size_MHz": 142, "highest_NQR_line_MHz": 77.8}, "I1": {"Vzz_1e21_V_per_m2": 46.5, "asymmetry": 0.15, "isotope": "127I", "quadrupole_coupling_size_MHz": 774, "highest_NQR_line_MHz": 231}, "I2": {"Vzz_1e21_V_per_m2": 25.9, "asymmetry": 0.27, "isotope": "127I", "quadrupole_coupling_size_MHz": 431, "highest_NQR_line_MHz": 128}, "I3": {"Vzz_1e21_V_per_m2": 43.8, "asymmetry": 0.26, "isotope": "127I", "quadrupole_coupling_size_MHz": 728, "highest_NQR_line_MHz": 216}, "I4": {"Vzz_1e21_V_per_m2": 41.5, "asymmetry": 0.34, "isotope": "127I", "quadrupole_coupling_size_MHz": 690, "highest_NQR_line_MHz": 202}, "I5": {"Vzz_1e21_V_per_m2": 22.4, "asymmetry": 0.96, "isotope": "127I", "quadrupole_coupling_size_MHz": 372, "highest_NQR_line_MHz": 99.1}, "I6": {"Vzz_1e21_V_per_m2": 36.7, "asymmetry": 0.24, "isotope": "127I", "quadrupole_coupling_size_MHz": 610, "highest_NQR_line_MHz": 181}}}, "structure": {"cell": {"a": 7.778, "b": 8.576, "c": 8.362, "alpha": 98.83, "beta": 112.57, "gamma": 115.29}, "sites": [["Tl", "1a", 0, 0, 0], ["Tl", "1a", 0.0497, 0.5006, 0.5332], ["Pb", "1a", 0.4368, 0.1665, 0.6404], ["Hg", "1a", 0.5033, 0.6838, 0.2023], ["I", "1a", 0.2505, 0.7953, 0.2951], ["I", "1a", 0.3501, 0.9442, 0.8774], ["I", "1a", 0.534, 0.5591, 0.8842], ["I", "1a", 0.5088, 0.4117, 0.3604], ["I", "1a", 0.9323, 0.3265, 0.8459], ["I", "1a", 0.9161, 0.0388, 0.3839]], "relaxed_in": "r²SCAN+rVV10", "starting_structure": "a calculated one from the Alexandria database"}, "ground_state": {"method": "r²SCAN+rVV10", "program": "dft", "energy_above_hull_meV_per_atom": 73, "magnetic_order": "none"}, "notes_on_the_results": {"notes": ["We haven't compared a gradient at Tl1, Tl2, Pb and Hg with measurement, so the known error doesn't cover it.", "Where the asymmetry is near 1, Vzz's sign and axis say little."]}, "run_times": {"this_property": ["r²SCAN+rVV10 single point with electric field gradients (10 atoms, 120 k-points): 2.0 min on 4 vCPUs (Intel Xeon)."]}}